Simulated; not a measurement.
{"formula": "Y2Rh3GaSi4", "space_group": "P-4m2", "property": "orbital make-up of the electronic states", "method": {"name": "r²SCAN, with Löwdin's projections of the states", "program": "our DFT code", "known_error": "In our tests on 61 crystals, our DFT code and VASP agreed within 0.05 eV on a centre and 1 point on a share nine times in ten, but another choice of orbitals often changes a share by 10 to 60% of itself, and typically moves a centre by 0.1 eV, or by 0.3 for an early metal's d and 0.7 for a metal's p."}, "notes": ["Our DFT code projects the states on free atoms' orbitals, made orthogonal by Löwdin's method, and our own script averages over energy, so counts and shares are approximate.", "A shell's centre is the mean energy of the middle 80% of its filled states, over all its element's atoms, and its marks are the means around their 10% and 90% points. Its count includes its share of the bonds, so a formally empty shell has one too.", "Energies are from the Fermi level, and states are counted down to −12 eV, or −17 for Y 4d, Ga 4s, Ga 4p and Si 3p. A shell may have gaps between its marks, so its centre is a mean and needn't be a level. Weight in a distant band can pull a mark far out, and the centre too.", "Densities of states are of both spins, and are converged to about 5%, except beside narrow peaks and in dips. Those at the Fermi level are averaged over about 0.1 eV, so beside a steep edge they take in its tail.", "The rest of the states lies in shells that aren't named, such as most elements' outer s, or in no orbital, as between the atoms. Most metals' empty p shells aren't projected on, so their neighbours' counts and shares take in part of that weight.", "The d shell of Y is wide enough to take in part of the neighbours' states, so its weight in the filled states and at the Fermi level can be too high."], "values": {"filled_shells": {"Y 4d": {"electrons_per_atom": 2.1, "centre_eV": -2.68, "lower_mark_eV": -7.8, "upper_mark_eV": -0.4}, "Rh 4d": {"electrons_per_atom": 8.4, "centre_eV": -3.13, "lower_mark_eV": -5.4, "upper_mark_eV": -1.1}, "Ga 4s": {"electrons_per_atom": 1.0, "centre_eV": -7.98, "lower_mark_eV": -10.8, "upper_mark_eV": -2.9}, "Ga 4p": {"electrons_per_atom": 2.3, "centre_eV": -4.49, "lower_mark_eV": -9.0, "upper_mark_eV": -1.0}, "Si 3p": {"electrons_per_atom": 2.8, "centre_eV": -3.76, "lower_mark_eV": -7.0, "upper_mark_eV": -0.7}}, "states_at_the_fermi_level_per_eV_per_atom": 0.4, "mean_states_per_eV_per_atom_in_ranges_from_the_fermi_level": {"−1.5 to 0 eV": 0.57, "−0.3 to 0 eV": 0.46, "0 to 0.3 eV": 0.38, "0 to 1.5 eV": 0.3}, "shares_at_the_fermi_level_percent": {"Rh 4d": 30, "Si 3p": 28, "Y 4d": 27, "Ga 4p": 4, "Ga 4s": 1, "the rest": 10}, "states_at_the_fermi_level_per_eV_per_atom_of_its_element": {"Y 4d": 0.54, "Rh 4d": 0.4, "Ga 4s": 0.021, "Ga 4p": 0.18, "Si 3p": 0.28}}, "structure": {"cell": {"a": 4.068, "c": 10.08}, "sites": [["Y", "2g", 0, 0.5, 0.2564], ["Rh", "1a", 0, 0, 0], ["Rh", "2g", 0, 0.5, 0.6232], ["Ga", "1b", 0.5, 0.5, 0], ["Si", "1c", 0.5, 0.5, 0.5], ["Si", "1d", 0, 0, 0.5], ["Si", "2g", 0, 0.5, 0.8556]], "relaxed_in": "r²SCAN", "starting_structure": "a calculated one from the Alexandria database"}, "ground_state": {"method": "r²SCAN", "program": "our DFT code", "energy_above_hull_meV_per_atom": 73, "magnetic_order": "none"}, "notes_on_the_results": {"notes": ["Within 1.5 eV of the Fermi level the density of states, per eV and atom and averaged over about 0.1 eV, is highest (0.68) at −0.90 eV. Within 1.5 eV of the Fermi level it is lowest (0.21) at +1.40 eV."]}, "run_times": {"this_property": ["Our DFT code, r²SCAN single point with density of states (10 atoms, 324 k-points, 1,792-point k-mesh for the density of states): 24 s on 16 vCPUs (AMD EPYC)."]}}